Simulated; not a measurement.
{"formula": "EuZrSe3", "space_group": "Pnma", "property": "dilute substitutional solute", "of": {"solute": "Al"}, "method": {"name": "r²SCAN supercell, relaxed in a fixed cell and corrected for its strain", "program": "dft", "known_error": "In pure non-magnetic metals, plain r²SCAN missed 22 measured heats of solution by 0.13 eV on average and up to 0.5, 32 changes of volume by 0.6 Å³ and up to 3.8, with transition metals' the worst, and 18 bindings with a vacancy by 0.07 eV and up to 0.2, and all three heats at saturation were 0.3 to 0.7 eV too high; no compound was checked; no magnet was checked in this functional."}, "notes": ["One atom of Al took the place of one of Zr or Eu or Se in an antiferromagnetic supercell of 60 atoms that repeats every 9.8 Å, and the atoms were relaxed in the fixed cell. Each of five unlike sites was calculated.", "An element's sites are numbered in the order in which the structure lists them.", "The remaining notes are on the crystal's structure and ground state.", "r²SCAN can make the volume of a compound of divalent Eu 5% too small.", "r²SCAN can choose the wrong magnetic order in a metal."], "caution": "The crystal's structure or ground state is in some doubt; see the notes after the results.", "structure": {"cell": {"a": 8.949, "b": 3.961, "c": 14.302}, "sites": [["Eu", "4c", 0.0581, 0.25, 0.179], ["Zr", "4c", 0.3264, 0.25, 0.946], ["Se", "4c", 0.2057, 0.25, 0.7807], ["Se", "4c", 0.3427, 0.25, 0.5188], ["Se", "4c", 0.4861, 0.25, 0.1092]], "relaxed_in": "r²SCAN", "starting_structure": "a measured one from the Crystallography Open Database"}, "values": {"replaces": "Zr", "heat_of_solution_from_its_element_eV": -0.9, "chemical_potential_of_the_replaced_atom_for_that_heat_from_its_element_eV": -3.01, "heat_of_solution_at_saturation_eV": 0.52, "change_of_volume_Å3_per_solute_atom": -5.1}, "ground_state": {"method": "r²SCAN", "program": "dft", "energy_above_hull_meV_per_atom": 8, "magnetic_order": "antiferromagnetic", "kind_of_order_is_decided_in_this_method": false}, "notes_on_the_results": {"notes": ["Its heat of solution on Zr is −0.90 eV, counted from fcc Al (space group Fm-3m), so dissolving it gives off heat. That is for the growth of the host that favours the solute most, with a chemical potential, counted from the element at 0 K, of −3.01 eV for Zr, in equilibrium with solid EuSe from the Materials Project, solid ZrSe₂ from the Materials Project and solid Eu₅Zr₃Se₁₂ (structure by analogy). The heat would be 0.56 eV on Eu, 2.75 eV on Se3, 3.06 eV on Se2 and 3.06 eV on Se1, in the growth that favours each. So those differences needn't be site preferences. The Al prefers the site of Zr to that of Eu by 1.46 eV where the host is grown poorest in Zr or Eu, and the site of Zr to that of Eu by 0.99 eV where it is poorest in Se. At saturation the heat on Zr is 0.52 eV, with chemical potentials, counted from the elements at 0 K, of −1.42 eV for Al and −3.01 eV for Zr, in equilibrium with solid EuSe from the Materials Project, solid ZrSe₂ from the Materials Project, solid EuAl₂Se₄ from the Materials Project and solid Eu₅Zr₃Se₁₂ (structure by analogy). That heat depends on how stable solid Eu₅Zr₃Se₁₂ really is, for which only a predicted structure was used. The higher the heat at saturation, the less dissolves.", "With the Al on Zr, relaxing moves the nearest atoms: 6 Se by 0.04 to 0.16 Å inwards. The Al ends 0.04 Å off the site, and as nearest neighbours has 6 Se at 2.47 to 2.67 Å. By the cell's stress and the host's bulk modulus, each atom of Al would shrink the crystal by 5.1 Å³, or 20% of a mean atom's volume. The Al has next to no moment.", "On Eu the Al would change the volume by +5.5 Å³, ends 1.22 Å off the site, has a moment of 0.20 μB, and has 3 Se at 2.42 to 2.47 Å. On Se3 it would change the volume by −5.3 Å³, ends 1.11 Å off the site, has a moment of 0.11 μB, and has 2 Se at 2.57 Å and 1 Zr at 3.05 Å. On Se2 it would change the volume by −1.6 Å³, ends 0.67 Å off the site, has a moment of 0.16 μB, and has 2 Se at 2.69 to 2.75 Å and 1 Eu at 3.23 Å. On Se1 it would change the volume by −3.0 Å³, ends 0.99 Å off the site, has a moment of 0.13 μB, and has 2 Se at 2.61 Å.", "No site between the atoms was calculated. Each cell was relaxed again after the Al had been pushed 0.3 Å off its place, so that no symmetry could hold it. That gained no more than 0.02 eV. A lower form may still have been missed. Zero-point motion and the entropy of vibrations are left out.", "The remaining notes are on the crystal's structure and ground state.", "The magnetic order is undecided, since the lowest states are too close to rank with confidence.", "r²SCAN puts europium's filled 4f states too high, which often closes a gap. In that functional the crystal's electrons nearly fill whole bands, so the real one may well be a semiconductor."]}, "run_times": {"this_property": ["Choice of a supercell: 2 s on 16 vCPUs (AMD EPYC).", "r²SCAN single point, 3 runs (20 atoms, 336 k-points, spin-polarised): 5.2 to 7.4 min each on 16 vCPUs (Intel Xeon), summing to 18 min.", "r²SCAN single point, 5 runs (60 atoms, 112 k-points, spin-polarised): 10 to 17 min each on 32 vCPUs (Intel Xeon), summing to 69 min.", "r²SCAN relaxation in a fixed cell, 15 runs (60 atoms, 12 k-points, spin-polarised): from 5.8 min (5 steps) to 17 min (11 steps) on 16 vCPUs (Intel Xeon), summing to 2.3 h.", "Together these used 79 vCPU-hours.", "Its runs, timed or not, include those on the perfect crystal, but not any shared ones behind its elements' energies and its competing phases."]}}